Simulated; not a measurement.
{"material": "amorphous Hf₅₃Ti₄₇ oxide", "family": "amorphous high-κ oxides", "design": {"base": "Hf", "second": "Ti", "second_percent": 47, "third": null, "third_percent": 0, "fourth": null, "fourth_percent": 0, "nitrogen": 0}, "nominal_atomic_percent": {"Hf": 17.67, "O": 66.67, "Ti": 15.67}, "method": "One cell of this glass, which learned potentials quenched from the melt and DFT then relaxed. One cell's values scatter about the glass's. Springs kept the hot anions from pairing. So fast a quench leaves more disorder than a real glass has, and the composition may really crystallise or unmix. VASP then calculated the cells in r²SCAN+rVV10 at one k-point, without spin. A cell counts as relaxed if no force is over 0.15 eV/Å. A learned potential proposes how the ions follow a strain or a field, and directions in which it slides are pinned. That can leave one cell's modulus a fifth too high. The moduli are Voigt's averages, an upper bound. Neighbours are counted within 1.32 times the cation's usual distance to its three nearest anions, and their means are over the cations. The mean bond length averages each kind of bond's median. The formation energy is from the elements' crystals and molecules, whose runs had their own cutoff and k-meshes, with no correction. The electrons' responses are plain r²SCAN's. The spectrum is of independent electrons on a finer mesh, with the empty bands raised by HSE06's shift. Tauc's line is fitted where α is 30,000 to 200,000 per cm, and no gap is given where it ends well below the cells' lowest transitions. The index is at 633 nm, from ε∞ in a finite field, with that spectrum's dispersion.", "check_against_measurements": {"summary": "Against measurements on dense films and bulk glasses of oxides and oxynitrides, this method's mean error, and its root-mean-square error in a change, were: density 1% low and 5% (45 cases); Young's modulus 18% low and 21% (29 cases); index 1% high and 3% (34 cases); dielectric constant κ 3% low and 37% (76 cases); Tauc gap 13% low and 23% (31 cases, and 1 with no value). Over amorphous materials of all sorts, they were 1% high and 2% for 50 bond lengths, and 1% high and 13% for 53 coordination numbers. No formation energy or thermal conductivity was compared.", "properties": {"density": {"bar": "met", "least_change_taken_as_resolved": "12%"}, "Young's modulus": {"bar": "missed, with an error in a change of 21% (23% among films), against a bar of 11% and 64% for predicting no change", "least_change_taken_as_resolved": "26%"}, "refractive index": {"bar": "missed, with an error in a change of 4.1% among films, against a bar of 3.5% and 19% for predicting no change", "least_change_taken_as_resolved": "7%"}, "dielectric constant κ": {"bar": "missed, with an error in a change of 37% (45% among films), against a bar of 15% and 90% for predicting no change", "least_change_taken_as_resolved": "57%"}, "Tauc gap": {"bar": "missed, with an error in a change of 23%, against a bar of 9% and 39% for predicting no change", "least_change_taken_as_resolved": "26%"}, "mean bond length": {"bar": "missed, with an error in a change of 2.7% among films, against a bar of 2% and 22% for predicting no change", "least_change_taken_as_resolved": "4%"}, "mean coordination number": {"bar": "missed, with an error in a change of 13% (15% among films), against a bar of 10% and 69% for predicting no change", "least_change_taken_as_resolved": "17%"}}}, "atoms_in_the_cell": {"Hf": 18, "O": 68, "Ti": 16}, "density_g_per_cm3": 7.115, "youngs_modulus_gpa": 159.326, "mean_coordination": 6.265, "mean_bond_length_angstrom": 2.05, "formation_energy_ev_per_atom": -3.535, "static_dielectric_constant": 22.784, "refractive_index": 2.25, "tauc_gap_ev": 4.374, "bulk_modulus_gpa": 130.585, "shear_modulus_gpa": 61.437, "electronic_dielectric_constant": 4.842, "hse06_gap_between_levels_at_gamma_ev": 4.351, "failures": [], "structure_from_the_learned_potential": {"cubic_cell_side_angstrom": 10.59, "positions_angstrom": {"Hf": [[7.821, 6.66, 1.351], [6.769, 9.543, 2.653], [8.039, 9.44, 6.085], [8.692, 5.261, 9.282], [2.548, 2.535, 6.002], [0.426, 0.033, 4.179], [1.726, 10.44, 0.462], [10.209, 3.356, 4.548], [7.59, 1.628, 10.493], [0.161, 7.847, 7.116], [5.916, 3.54, 5.295], [2.537, 7.933, 3.947], [5.481, 6.373, 3.783], [5.41, 5.899, 8.886], [2.711, 4.704, 3.479], [10.205, 0.243, 8.098], [0.511, 7.419, 1.257], [2.751, 5.525, 6.725]], "O": [[2.217, 8.632, 1.835], [0.848, 1.731, 5.332], [7.965, 3.125, 9.149], [1.528, 4.262, 5.078], [4.922, 8.02, 8.568], [9.641, 5.364, 4.935], [10.264, 9.925, 6.029], [7.03, 9.209, 9.37], [3.451, 8.784, 6.481], [6.698, 2.794, 1.401], [3.389, 6.134, 4.787], [8.568, 4.84, 0.739], [9.654, 6.131, 7.629], [4.793, 8.192, 4.611], [1.952, 7.064, 7.931], [1.999, 3.281, 10.48], [6.717, 2.21, 4.092], [0.863, 3.653, 2.525], [5.296, 9.067, 0.941], [4.01, 3.922, 6.019], [9.227, 7.659, 5.566], [8.009, 8.688, 1.107], [8.911, 3.714, 2.987], [9.51, 1.432, 3.835], [1.209, 7.208, 5.472], [6.196, 2.508, 7.088], [8.564, 3.36, 5.915], [1.377, 6.354, 3.081], [8.25, 0.62, 7.151], [7.064, 6.412, 9.992], [6.181, 5.601, 1.916], [3.123, 2.139, 8.02], [2.51, 9.972, 4.398], [5.948, 9.842, 6.227], [5.87, 1.008, 9.53], [3.893, 6.95, 2.552], [6.8, 5.343, 5.062], [7.544, 0.543, 1.722], [6.978, 7.54, 3.095], [1.001, 1.017, 9.526], [7.086, 7.59, 6.54], [4.153, 1.206, 5.922], [9.528, 7.048, 10.348], [1.226, 9.48, 8.01], [4.246, 6.535, 10.543], [7.945, 9.854, 4.207], [3.253, 1.122, 0.945], [4.887, 4.345, 3.591], [2.941, 2.529, 3.68], [9.339, 2.187, 0.98], [9.585, 6.647, 2.417], [3.441, 4.096, 1.608], [8.963, 0.25, 9.76], [9.259, 8.865, 8.123], [1.688, 6.111, 0.345], [0.084, 9.194, 0.302], [4.772, 6.256, 6.881], [5.15, 10.513, 3.421], [1.545, 3.904, 7.451], [1.099, 0.785, 2.229], [7.245, 5.233, 7.733], [0.308, 8.684, 3.501], [5.163, 4.251, 10.266], [10.378, 4.109, 9.814], [4.141, 10.332, 8.33], [3.026, 9.063, 10.137], [10.094, 2.23, 7.849], [3.479, 5.042, 8.64]], "Ti": [[5.245, 8.074, 6.639], [8.207, 6.003, 6.262], [2.972, 4.884, 10.426], [8.819, 8.938, 10.063], [10.311, 6.893, 4.157], [8.009, 2.046, 2.869], [0.975, 2.948, 8.933], [3.822, 7.936, 0.955], [5.401, 4.038, 1.454], [4.391, 10.197, 4.953], [4.698, 1.392, 7.854], [5.41, 9.693, 9.69], [9.982, 3.771, 1.235], [2.872, 8.731, 8.217], [8.119, 2.429, 7.377], [2.333, 2.244, 1.985]]}}, "structure_relaxed_by_dft": {"cubic_cell_side_angstrom": 10.574, "positions_angstrom": {"Hf": [[7.791, 6.647, 1.351], [6.766, 9.53, 2.652], [8.03, 9.419, 6.087], [8.679, 5.239, 9.269], [2.548, 2.523, 5.992], [0.41, 0.031, 4.186], [1.715, 10.416, 0.479], [10.19, 3.356, 4.553], [7.585, 1.622, 10.485], [0.168, 7.829, 7.104], [5.908, 3.535, 5.296], [2.523, 7.928, 3.94], [5.465, 6.36, 3.787], [5.421, 5.903, 8.841], [2.69, 4.713, 3.467], [10.192, 0.24, 8.094], [0.511, 7.392, 1.242], [2.758, 5.506, 6.701]], "O": [[2.206, 8.63, 1.828], [0.832, 1.724, 5.348], [7.954, 3.121, 9.139], [1.532, 4.253, 5.08], [4.914, 7.991, 8.536], [9.635, 5.363, 4.93], [10.251, 9.899, 6.028], [7.02, 9.172, 9.35], [3.445, 8.796, 6.461], [6.7, 2.804, 1.391], [3.376, 6.135, 4.773], [8.532, 4.829, 0.741], [9.631, 6.119, 7.619], [4.765, 8.194, 4.59], [1.959, 7.06, 7.907], [2.055, 3.292, 10.403], [6.701, 2.203, 4.092], [0.854, 3.645, 2.537], [5.297, 9.041, 0.945], [4.003, 3.917, 6.009], [9.21, 7.643, 5.559], [7.999, 8.677, 1.11], [8.877, 3.729, 2.999], [9.499, 1.446, 3.832], [1.202, 7.202, 5.456], [6.186, 2.505, 7.084], [8.534, 3.361, 5.896], [1.365, 6.358, 3.062], [8.238, 0.614, 7.143], [7.054, 6.392, 9.98], [6.157, 5.59, 1.927], [3.118, 2.101, 7.998], [2.484, 9.971, 4.391], [5.948, 9.829, 6.21], [5.877, 0.987, 9.527], [3.875, 6.932, 2.552], [6.801, 5.331, 5.041], [7.522, 0.552, 1.723], [6.949, 7.534, 3.094], [0.992, 1.017, 9.527], [7.074, 7.576, 6.527], [4.165, 1.214, 5.905], [9.507, 7.026, 10.343], [1.23, 9.47, 7.999], [4.261, 6.544, 10.521], [7.957, 9.837, 4.197], [3.246, 1.115, 0.945], [4.866, 4.336, 3.597], [2.93, 2.521, 3.69], [9.323, 2.184, 1.004], [9.564, 6.626, 2.408], [3.421, 4.088, 1.615], [8.935, 0.243, 9.754], [9.246, 8.851, 8.102], [1.713, 6.108, 0.339], [0.092, 9.166, 0.273], [4.785, 6.253, 6.826], [5.142, 10.501, 3.408], [1.559, 3.896, 7.447], [1.09, 0.779, 2.232], [7.227, 5.214, 7.719], [0.293, 8.671, 3.487], [5.131, 4.269, 10.281], [10.362, 4.1, 9.826], [4.153, 10.302, 8.308], [3.045, 9.066, 10.119], [10.071, 2.229, 7.841], [3.512, 5.054, 8.603]], "Ti": [[5.233, 8.07, 6.607], [8.199, 5.99, 6.243], [3.016, 4.879, 10.396], [8.805, 8.907, 10.039], [10.282, 6.902, 4.135], [7.998, 2.04, 2.874], [0.968, 2.943, 8.927], [3.814, 7.918, 0.958], [5.385, 4.019, 1.488], [4.369, 10.191, 4.934], [4.706, 1.382, 7.842], [5.4, 9.669, 9.677], [9.941, 3.78, 1.266], [2.87, 8.715, 8.205], [8.111, 2.42, 7.367], [2.334, 2.232, 2.002]]}}, "run_times": ["melt and quench on the learned potential PET-MAD-S 1.6 (with VASP's single points, to correct its pressure), 6 runs (102 atoms): 4,147 to 9,828 s each on 4 vCPUs (AMD EPYC, Intel Xeon).", "r²SCAN+rVV10 relaxation in VASP, 6 runs (102 atoms): 677 to 3,079 s each on 16 vCPUs (AMD EPYC, Intel Xeon).", "r²SCAN response to a field in VASP, 4 runs (102 atoms): 1,319 to 2,819 s each on 16 vCPUs (AMD EPYC).", "r²SCAN+rVV10 force constants in VASP, 4 runs (102 atoms): 748 to 1,099 s each on 16 vCPUs (AMD EPYC).", "r²SCAN+rVV10 elastic constants in VASP, 6 runs (102 atoms): 1,094 to 4,667 s each on 16 vCPUs (AMD EPYC, Intel Xeon).", "HSE06 levels in VASP, 4 runs (102 atoms): 202 to 392 s each on 16 vCPUs (AMD EPYC, Intel Xeon).", "r²SCAN optical spectrum in VASP, 4 runs (102 atoms): 551 to 1,059 s each on 16 vCPUs (AMD EPYC, Intel Xeon)."]}